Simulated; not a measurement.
{"series": "Core levels of the products of the adsorption of SiH2 on bare silicides and aluminides", "what_changes": "the compound", "about": "These values are gathered from the members' own records, and the series may have further members that aren't given here. A pair of members is compared in the methods that have both. The methods disagree on it if two put it in opposite orders, each by more than any stated margin, and it's otherwise too close to tell if one is within that margin. Signs are counted likewise. A percentage is null where the mean size is within the margin. Agreement between methods doesn't show that they're right.", "quantities": [{"quantity": "Si 2p3/2 binding energy from the Fermi level, in eV", "methods_and_checks": ["Plane-wave PAW DFT in VASP 6.6.1, as the difference of total energies with and without a core hole, corrected on a surface for the hole's periodic images. Each functional takes the same structure, which r²SCAN+rVV10 in our DFT code relaxed, mostly from a learned potential's proposal. Each element's binding energies are tied to one measured line, so the functionals' agreement on their size shows little, and it's their changes between members that test them. The runs have a frozen core, and on our test molecules r²SCAN's 2p shifts of Al, Si, P and S were on average 6 to 7% larger than all-electron PySCF's, by up to 0.6 eV, and some metals' were off by as large a share or more. A small shift whose initial- and final-state parts nearly cancel can be off by a larger one. A member with unlike atoms of an element gives the sort that its note names. Unless the quantity names an element, that atom can be of another element from one member to the next, as the one that binds comes first. Outside metals each face has its own zero, its vacuum level, so a change of binding energy between faces includes that of their potentials, and spectra wouldn't show it as it stands. Members can differ in their site and coverage, and their own records have the known errors."], "members": [{"member": "bare NiSi(010), in the setting Pnma, whose b is the shortest axis", "note": "2p3/2 of Si in SiH, bonded to H, and to 4 Ni and Si of the surface; its sort is unchecked against measurements", "r²SCAN": 99.74, "RPBE": 99.81, "PBEsol": 99.88}, {"member": "bare RuAl(110)", "note": "2p3/2 of Si in SiH, bonded to H, and to 2 Ru of the surface; its sort is unchecked against measurements", "r²SCAN": 99.17, "RPBE": 99.24, "PBEsol": 99.34}], "agreement": {"margin": 0.1, "all methods": {"on_each_member's_sign": {"agree": 2, "disagree": 0}, "on_each_pair's_order": {"agree": 1, "disagree": 0}}, "RPBE against r²SCAN": {"on_each_member's_sign": {"agree": 2, "disagree": 0}, "on_each_pair's_order": {"agree": 1, "disagree": 0}, "mean_difference": 0.07, "mean_absolute_difference_as_percent_of_the_mean_size": 0.1, "mean_absolute_difference_in_changes_between_members_as_percent_of_their_mean_size": 0.0}, "PBEsol against r²SCAN": {"on_each_member's_sign": {"agree": 2, "disagree": 0}, "on_each_pair's_order": {"agree": 1, "disagree": 0}, "mean_difference": 0.155, "mean_absolute_difference_as_percent_of_the_mean_size": 0.2, "mean_absolute_difference_in_changes_between_members_as_percent_of_their_mean_size": 5.3}}}, {"quantity": "shift from free SiH2's Si bonded to 2 H, in eV", "methods_and_checks": ["Plane-wave PAW DFT in VASP 6.6.1, as the difference of total energies with and without a core hole, corrected on a surface for the hole's periodic images. Each functional takes the same structure, which r²SCAN+rVV10 in our DFT code relaxed, mostly from a learned potential's proposal. Each element's binding energies are tied to one measured line, so the functionals' agreement on their size shows little, and it's their changes between members that test them. The runs have a frozen core, and on our test molecules r²SCAN's 2p shifts of Al, Si, P and S were on average 6 to 7% larger than all-electron PySCF's, by up to 0.6 eV, and some metals' were off by as large a share or more. A small shift whose initial- and final-state parts nearly cancel can be off by a larger one. A member with unlike atoms of an element gives the sort that its note names. Unless the quantity names an element, that atom can be of another element from one member to the next, as the one that binds comes first. Outside metals each face has its own zero, its vacuum level, so a change of binding energy between faces includes that of their potentials, and spectra wouldn't show it as it stands. Members can differ in their site and coverage, and their own records have the known errors."], "members": [{"member": "bare NiSi(010), in the setting Pnma, whose b is the shortest axis", "note": "2p3/2 of Si in SiH, bonded to H, and to 4 Ni and Si of the surface; counted from free SiH2's Si bonded to 2 H; its sort is unchecked against measurements", "r²SCAN": -3.82, "RPBE": -3.95, "PBEsol": -3.81}, {"member": "bare RuAl(110)", "note": "2p3/2 of Si in SiH, bonded to H, and to 2 Ru of the surface; counted from free SiH2's Si bonded to 2 H; its sort is unchecked against measurements", "r²SCAN": -4.37, "RPBE": -4.48, "PBEsol": -4.28}], "agreement": {"margin": 0.1, "all methods": {"on_each_member's_sign": {"agree": 2, "disagree": 0}, "on_each_pair's_order": {"agree": 1, "disagree": 0}}, "RPBE against r²SCAN": {"on_each_member's_sign": {"agree": 2, "disagree": 0}, "on_each_pair's_order": {"agree": 1, "disagree": 0}, "mean_difference": -0.12, "mean_absolute_difference_as_percent_of_the_mean_size": 2.9, "mean_absolute_difference_in_changes_between_members_as_percent_of_their_mean_size": 3.6}, "PBEsol against r²SCAN": {"on_each_member's_sign": {"agree": 2, "disagree": 0}, "on_each_pair's_order": {"agree": 1, "disagree": 0}, "mean_difference": 0.05, "mean_absolute_difference_as_percent_of_the_mean_size": 1.2, "mean_absolute_difference_in_changes_between_members_as_percent_of_their_mean_size": 14.5}}}, {"quantity": "shift from the substrate's own line, of a surface atom that the species has changed, in eV", "methods_and_checks": ["Plane-wave PAW DFT in VASP 6.6.1, as the difference of total energies with and without a core hole, corrected on a surface for the hole's periodic images. Each functional takes the same structure, which r²SCAN+rVV10 in our DFT code relaxed, mostly from a learned potential's proposal. Each element's binding energies are tied to one measured line, so the functionals' agreement on their size shows little, and it's their changes between members that test them. The runs have a frozen core, and on our test molecules r²SCAN's 2p shifts of Al, Si, P and S were on average 6 to 7% larger than all-electron PySCF's, by up to 0.6 eV, and some metals' were off by as large a share or more. A small shift whose initial- and final-state parts nearly cancel can be off by a larger one. A member with unlike atoms of an element gives the sort that its note names. Unless the quantity names an element, that atom can be of another element from one member to the next, as the one that binds comes first. Outside metals each face has its own zero, its vacuum level, so a change of binding energy between faces includes that of their potentials, and spectra wouldn't show it as it stands. Members can differ in their site and coverage, and their own records have the known errors."], "members": [{"member": "bare NiSi(010), in the setting Pnma, whose b is the shortest axis", "note": "2p3/2 of surface Ni bonded to H and 4 Si, and to Si of the species; the mean of 1 at -0.73 and 1 at -0.23 in r²SCAN; its sort is unchecked against measurements", "r²SCAN": -0.48, "RPBE": -0.45, "PBEsol": -0.45}, {"member": "bare RuAl(110)", "note": "3d5/2 of surface Ru bonded to H, 6 Al and 4 Ru, and to Si of the species; its sort is unchecked against measurements", "r²SCAN": 0.39, "RPBE": 0.36, "PBEsol": 0.33}], "agreement": {"margin": 0.1, "all methods": {"on_each_member's_sign": {"agree": 2, "disagree": 0}, "on_each_pair's_order": {"agree": 1, "disagree": 0}}, "RPBE against r²SCAN": {"on_each_member's_sign": {"agree": 2, "disagree": 0}, "on_each_pair's_order": {"agree": 1, "disagree": 0}, "mean_difference": 0.0, "mean_absolute_difference_as_percent_of_the_mean_size": 6.9, "mean_absolute_difference_in_changes_between_members_as_percent_of_their_mean_size": 6.9}, "PBEsol against r²SCAN": {"on_each_member's_sign": {"agree": 2, "disagree": 0}, "on_each_pair's_order": {"agree": 1, "disagree": 0}, "mean_difference": -0.015, "mean_absolute_difference_as_percent_of_the_mean_size": 10.3, "mean_absolute_difference_in_changes_between_members_as_percent_of_their_mean_size": 10.3}}}]}